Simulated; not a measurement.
{"material": "amorphous Hf₈₂La₁₂Y₆ oxide", "family": "amorphous high-κ oxides", "design": {"base": "Hf", "second": "La", "second_percent": 12, "third": "Y", "third_percent": 6, "fourth": null, "fourth_percent": 0, "nitrogen": 0}, "nominal_atomic_percent": {"Hf": 28.18, "La": 4.12, "O": 65.64, "Y": 2.06}, "method": "The learned potential PET-MAD-S 1.6 cooled 6 melts of about 99 atoms (starting temperature 4400 to 4500 K) at 96 to 99 K/ps, with its pressure corrected to DFT's, to 45% of their starting temperature, and then to 300 K in a few ps. r²SCAN+rVV10 then relaxed each glass's atoms and volume at 0 K. Springs kept the hot anions from pairing. So fast a quench leaves more disorder than a real glass has, and the composition may really crystallise or unmix. VASP then calculated the cells in r²SCAN+rVV10 at one k-point, without spin. A cell counts as relaxed if no force is over 0.15 eV/Å. A learned potential proposes how the ions follow a strain or a field, and directions in which it slides are pinned. That can leave one cell's modulus a fifth too high. The moduli are Voigt's averages, an upper bound. Neighbours are counted within 1.32 times the cation's usual distance to its three nearest anions, and their means are over the cations. The mean bond length averages each kind of bond's median. The formation energy is from the elements' crystals and molecules, whose runs had their own cutoff and k-meshes, with no correction. The electrons' responses are plain r²SCAN's. The spectrum is of independent electrons on a finer mesh, with the empty bands raised by HSE06's shift. Tauc's line is fitted where α is 30,000 to 200,000 per cm, and no gap is given where it ends well below the cells' lowest transitions. The index is at 633 nm, from ε∞ in a finite field, with that spectrum's dispersion.", "check_against_measurements": {"summary": "Against measurements on dense films and bulk glasses of oxides and oxynitrides, this method's mean error, and its root-mean-square error in a change, were: density 1% low and 5% (45 cases); Young's modulus 18% low and 21% (29 cases); index 1% high and 3% (34 cases); dielectric constant κ 3% low and 37% (76 cases); Tauc gap 13% low and 23% (31 cases, and 1 with no value). Over amorphous materials of all sorts, they were 1% high and 2% for 50 bond lengths, and 1% high and 13% for 53 coordination numbers. No formation energy or thermal conductivity was compared.", "properties": {"density": {"bar": "met", "least_change_taken_as_resolved": "12%"}, "Young's modulus": {"bar": "missed, with an error in a change of 21% (23% among films), against a bar of 11% and 64% for predicting no change", "least_change_taken_as_resolved": "26%"}, "refractive index": {"bar": "missed, with an error in a change of 4.1% among films, against a bar of 3.5% and 19% for predicting no change", "least_change_taken_as_resolved": "7%"}, "dielectric constant κ": {"bar": "missed, with an error in a change of 37% (45% among films), against a bar of 15% and 90% for predicting no change", "least_change_taken_as_resolved": "57%"}, "Tauc gap": {"bar": "missed, with an error in a change of 23%, against a bar of 9% and 39% for predicting no change", "least_change_taken_as_resolved": "26%"}, "mean bond length": {"bar": "missed, with an error in a change of 2.7% among films, against a bar of 2% and 22% for predicting no change", "least_change_taken_as_resolved": "4%"}, "mean coordination number": {"bar": "missed, with an error in a change of 13% (15% among films), against a bar of 10% and 69% for predicting no change", "least_change_taken_as_resolved": "17%"}}}, "density_g_per_cm3": {"mean": 8.863, "standard_error": 0.102, "cells": 6}, "youngs_modulus_gpa": {"mean": 132.798, "standard_error": 8.01, "cells": 6}, "refractive_index": {"mean": 2.08, "standard_error": 0.018, "cells": 4}, "static_dielectric_constant": {"mean": 20.298, "standard_error": 1.115, "cells": 4}, "tauc_gap_ev": {"mean": 5.46, "standard_error": 0.026, "cells": 4}, "mean_coordination": {"mean": 6.598, "standard_error": 0.065, "cells": 6}, "mean_bond_length_angstrom": {"mean": 2.177, "standard_error": 0.005, "cells": 6}, "formation_energy_ev_per_atom": {"mean": -3.763, "standard_error": 0.007, "cells": 6}, "reuss_lower_bound_on_youngs_modulus_gpa": 108.154, "neighbours": {"Hf": {"O": {"number": 6.429, "median_distance_angstrom": 2.106}}, "La": {"O": {"number": 7.583, "median_distance_angstrom": 2.516}}, "O": {"Hf": {"number": 2.769, "median_distance_angstrom": 2.106}, "La": {"number": 0.467, "median_distance_angstrom": 2.516}, "Y": {"number": 0.215, "median_distance_angstrom": 2.346}}, "Y": {"O": {"number": 7.0, "median_distance_angstrom": 2.346}}}, "spectrum": {"note": "Near and below the gap it includes the defect states that so fast a quench leaves.", "photon_energy_ev": [4.5, 5.0, 5.5, 6.0, 6.5, 7.0, 7.5, 8.0, 8.5], "epsilon_2": [0.0, 0.0, 0.042, 0.412, 1.369, 2.825, 4.21, 4.984, 5.413]}, "notes_on_the_results": {"remarks": ["HSE06's highest filled and lowest empty levels at Γ, which may be a defect's, lie 5.49, 5.44, 5.37, 5.13 eV apart in the cells. It puts the six levels on each side of the gap 1.13 eV further apart, on average, than r²SCAN does.", "Tauc's line is fitted to the cells' mean r²SCAN spectrum of independent electrons, raised by that much, where α is 30,000 to 200,000 cm⁻¹. α first reaches 10,000 cm⁻¹ at 5.65 eV and 100,000 cm⁻¹ at 6.30 eV.", "The cells' own indices are 2.052, 2.087, 2.053, 2.128, and those cells' mean density is 8.849 g/cm³."]}, "run_times": ["melt and quench on the learned potential PET-MAD-S 1.6 (with VASP's single points, to correct its pressure), 6 runs (99 atoms): 5,638 to 8,341 s each on 4 vCPUs (AMD EPYC).", "r²SCAN+rVV10 relaxation in VASP, 6 runs (99 atoms): 360 to 2,851 s each on 16 vCPUs (AMD EPYC, Intel Xeon).", "r²SCAN response to a field in VASP, 4 runs (99 atoms): 1,597 to 3,383 s each on 16 vCPUs (AMD EPYC, Intel Xeon).", "r²SCAN+rVV10 force constants in VASP, 4 runs (99 atoms): 733 to 2,296 s each on 16 vCPUs (AMD EPYC, Intel Xeon).", "r²SCAN+rVV10 elastic constants in VASP, 6 runs (99 atoms): 1,496 to 3,519 s each on 16 vCPUs (AMD EPYC, Intel Xeon).", "HSE06 levels in VASP, 4 runs (99 atoms): 277 to 337 s each on 16 vCPUs (AMD EPYC, Intel Xeon).", "r²SCAN optical spectrum in VASP, 4 runs (99 atoms): 830 to 1,580 s each on 16 vCPUs (AMD EPYC)."]}